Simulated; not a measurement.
{"formula": "Co4PtGa5", "space_group": "P4/mmm", "property": "electric field gradients and quadrupole couplings", "method": {"name": "r²SCAN", "program": "dft", "known_error": "These runs use the DFT code's usual PAW data, as the ground state did."}, "notes": ["The gradients are for atoms at rest. Vzz is the tensor's principal value of largest size. A coupling is the size of eQVzz/h, for the isotope's tabulated quadrupole moment Q (Stone, IAEA, INDC(NDS)-0833, 2021). A site's number counts its element's sites in the structure's order.", "Spin–orbit coupling is left out, which can move the gradients at and beside Pt. In our tests it moved some heavy elements' by next to nothing, and Bi's in Bi₂Se₃ by over half.", "We haven't compared a gradient at Pt with measurement, so the known error doesn't cover it.", "The gradients are those of the magnetic state, whose order, uneven filling of the orbitals or slight distortion can give a site a gradient or an asymmetry that the structure's symmetry forbids. Where it makes a site's atoms differ, the largest is given. An NQR line leaves out the hyperfine field of that order, which would split it.", "The remaining notes are on the crystal's structure and ground state.", "r²SCAN puts the magnetic metals Cr, Fe and Co too low in energy beside many of their compounds, so one that has been made can seem unstable, most of all where that element is among its competing phases.", "r²SCAN can give a metal moments that are too large, or that the real one lacks, and can choose the wrong order."], "caution": "Some of these results are doubtful; see the notes after them.", "values": {"sites": {"Co1": {"Vzz_1e21_V_per_m2": 0.41, "asymmetry": 0.0, "isotope": "59Co", "quadrupole_coupling_size_MHz": 4.19, "highest_NQR_line_MHz": 0.899}, "Co2": {"Vzz_1e21_V_per_m2": -3.13, "asymmetry": 0.0, "isotope": "59Co", "quadrupole_coupling_size_MHz": 31.7, "highest_NQR_line_MHz": 6.8}, "Pt": {"Vzz_1e21_V_per_m2": 1.98, "asymmetry": 0.0, "Vzz_axis": "along c"}, "Ga1": {"Vzz_1e21_V_per_m2": 0.85, "asymmetry": 0.0, "isotope": "69Ga", "quadrupole_coupling_size_MHz": 3.52, "highest_NQR_line_MHz": 1.76}, "Ga2": {"Vzz_1e21_V_per_m2": 0.4, "asymmetry": 0.0, "isotope": "69Ga", "quadrupole_coupling_size_MHz": 1.65, "highest_NQR_line_MHz": 0.826}, "Ga3": {"Vzz_1e21_V_per_m2": 0.98, "asymmetry": 0.0, "isotope": "69Ga", "quadrupole_coupling_size_MHz": 4.03, "highest_NQR_line_MHz": 2.02}}}, "structure": {"cell": {"a": 2.918, "c": 14.453}, "sites": [["Co", "2g", 0, 0, 0.2104], ["Co", "2g", 0, 0, 0.4039], ["Pt", "1a", 0, 0, 0], ["Ga", "1d", 0.5, 0.5, 0.5], ["Ga", "2h", 0.5, 0.5, 0.1175], ["Ga", "2h", 0.5, 0.5, 0.3083]], "relaxed_in": "r²SCAN", "starting_structure": "a calculated one from the Alexandria database"}, "ground_state": {"method": "r²SCAN", "program": "dft", "energy_above_hull_meV_per_atom": 58, "magnetic_order": "antiferromagnetic"}, "notes_on_the_results": {"notes": ["At Pt, a coarser mesh of k-points changes the gradient by 11%.", "By Löwdin's projections in the DFT code, Pt's d orbitals hold 9.04 electrons, and dxy + dx²−y² − (dxz + dyz)/2 − dz² is +0.04, with z along the axis of Vzz. These counts move charge from anions to cations, so they compare only between sites with like neighbours, and to about 0.03 electron. A positive imbalance makes Vzz more positive, but uneven p orbitals, which aren't counted, often outweigh it.", "The gradient at Pt is what is left of large parts that cancel.", "At Co1, Co2, Ga1, Ga2 and Ga3, a coarser mesh of k-points may change the gradient by up to a quarter, or by 0.04 × 10²¹ V/m² where it is small."]}, "run_times": {"this_property": ["r²SCAN single point with electric field gradients (20 atoms, 968 k-points, spin-polarised): 83 s on 16 vCPUs (Intel Xeon).", "r²SCAN single point with electric field gradients on a coarser k-mesh as a check (20 atoms, 392 k-points, spin-polarised): 3.5 min on 4 vCPUs (Intel Xeon).", "r²SCAN single point (20 atoms, 392 k-points, spin-polarised): 60 s on 16 vCPUs (AMD EPYC).", "Together these used 52 vCPU-minutes."]}}